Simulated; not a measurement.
{"step": "a step that breaks Cl264–H265 and forms In99–Cl264, Al143–O184 and H263–H265, which the search gave in place of Ga–H + HCl → Ga–Cl + H₂", "site": "a dangling bond on Ga, backed by two As and one O", "place": "0.5 Å into the In₀.₅Ga₀.₅As from interface 1, the upper cation-terminated (001) face of In₀.₅Ga₀.₅As under Al₂O₃", "stack": "Al₂O₃ on cation-terminated In₀.₅Ga₀.₅As(001)", "model": "The clean cell has 262 atoms and is 11.8 × 11.7 Å in the plane. It repeats 19 Å of In₀.₅Ga₀.₅As and 13 Å of amorphous Al₂O₃, with no vacuum. The cell is a periodic stack of 19 Å of In₀.₅Ga₀.₅As(001), at its own r²SCAN lattice in the plane, and 13 Å of amorphous Al₂O₃, of about 3.2 g/cm³. The alloy is ordered, with In and Ga in alternate planes that are normal to the interface. The channel's two faces have 19 In–O, 14 Ga–O and 2 Ga–H bonds. The film has just enough oxygen to close every shell. The learned potentials NEP89 and PET-MAD melted the film and cooled it over about 140 ps, with restraints that kept the faces' chosen bonds, the layers and a small dipole, and kept it from crystallising. It was chosen from several such quenches for a clean gap and a weak field in the channel, in r²SCAN. r²SCAN made and undid 12 defects in it, to let it settle, and relaxed its atoms and its period. A real interface has many local structures, and this is only one model. The disorder of so small a cell leaves a built-in field of about 0.5 V/nm in the film, in HSE06, which shifts its levels with depth.", "method": "Plane-wave PAW DFT in our DFT code, with waves that fade out about a cutoff of 510 eV and end at 561, the one k-point (¼, ¼, ¼) and 0.01 eV of Gaussian smearing. A model of springs sketched routes for this step, with its possible partners and the sides from which they meet. A learned potential followed those, and proposed 4 routes. The meta-GGA r²SCAN took a single point at each one's top, and relaxed the ends of the lowest 2, with all atoms free in a fixed lattice. It ran a climbing-image nudged elastic band of five inner images on 1 of them. The screened hybrid HSE06 then relaxed that route's ends and band again. The values in the double range-separated hybrid HISS are single points on HSE06's structures. The values in r²SCAN+rVV10 and the GGA RPBE are single points on r²SCAN's structures. The periodic images of each stage's fitted dipole are removed by this study's own model of layered dielectrics. Every functional's start, top and end were solved with a search for lower electronic states. This is one step at one site of one model, and another mechanism can be lower. The energies have no vibrations, tunnelling or temperature.", "known_errors": "Against 10 measured activation energies of H₂'s reaction with dangling bonds and of the H's loss, with zero-point terms, HSE06 was 0.35 eV off on average (16% of their size). That missed our marks, but beat predicting no change between like cases. The others' mean misses were: HISS 0.36 eV (17%), r²SCAN 0.39 eV (18%). At the Si and Ge of a channel, its barriers counted from H₂ in the gas were on average 0.33 eV too low (21%), and its energies to free an H atom 0.48 eV too high (18%). Some of the measured barriers count from H₂ dissolved in the oxide, which could move that first error by 0.1 eV (6%) either way. Those are all in Si, SiGe, SiC or SiO₂, and no other material's, passivant's or step's energy was checked. In 162 cases drawn at random, a wider search from another seed found a top over 0.1 eV lower in r²SCAN for 11, by up to 1.05 eV (65% of its barrier). In 124 cases, VASP's r²SCAN barrier on the same structures differed by 0.01 eV on average (0.9%). A site alone was relaxed once from the clean stack's structure, with no search for lower forms. ", "notes": ["The path was begun for the named step, so a more direct one between these ends can be much lower.", "In HSE06 and r²SCAN the end's H₂ is stretched, so it is bound to the site and not free.", "In HSE06 the program warned that an end may lie above its minimum, which would make the barrier from it too low.", "In r²SCAN the start lies under 0.03 eV below the top, and so is hardly a minimum.", "In r²SCAN another route's end, with the products placed otherwise, lies 0.22 eV under this one's, so the barrier from there is that much higher.", "In RPBE the top's final energy lies 0.05 eV under an end's, which stands for it."], "conventions": "The reaction energy is the end's less the start's. Each is this route's own local minimum, with the reactants or the products side by side, and their lowest form can lie well under it. Atoms keep their numbers in the clean stack, but for added ones and the site's own H, which follow those, and z runs across the layers. Each near atom is given in one periodic image, so a bond may cross the cell's edge. An IAO charge is an atom's charge in our DFT code's intrinsic atomic orbitals.", "bonds_in_HSE06": {"broken": ["Cl264–H265"], "formed": ["In99–Cl264", "Al143–O184", "H263–H265"]}, "barrier_eV": {"HSE06": 0.05, "HISS": 0.13, "r²SCAN": 0.02, "r²SCAN+rVV10": 0.02, "RPBE": 0.0}, "reverse_barrier_eV": {"HSE06": 0.1, "HISS": 0.14, "r²SCAN": 0.06, "r²SCAN+rVV10": 0.06, "RPBE": 0.12}, "reaction_energy_eV": {"HSE06": -0.04, "HISS": -0.01, "r²SCAN": -0.04, "r²SCAN+rVV10": -0.04, "RPBE": -0.12}, "eV over the neutral passivated site alone and HCl in the gas": {"start": {"HSE06": 0.31, "HISS": 0.26, "r²SCAN": -0.03, "r²SCAN+rVV10": -0.36, "RPBE": 0.79}, "top": {"HSE06": 0.36, "HISS": 0.39, "r²SCAN": -0.01, "r²SCAN+rVV10": -0.34, "RPBE": 0.79}, "end": {"HSE06": 0.26, "HISS": 0.25, "r²SCAN": -0.07, "r²SCAN+rVV10": -0.4, "RPBE": 0.67}}, "eV over the neutral passivated site alone and H₂ in the gas": {"start": {"HSE06": 1.13, "HISS": 1.11, "r²SCAN": 1.03, "r²SCAN+rVV10": 0.91, "RPBE": 1.4}, "top": {"HSE06": 1.18, "HISS": 1.24, "r²SCAN": 1.05, "r²SCAN+rVV10": 0.93, "RPBE": 1.4}, "end": {"HSE06": 1.09, "HISS": 1.1, "r²SCAN": 0.99, "r²SCAN+rVV10": 0.87, "RPBE": 1.27}}, "reaction_energy_between_the_separated_parts_eV": {"HSE06": -0.82, "HISS": -0.85, "r²SCAN": -1.06, "r²SCAN+rVV10": -1.27, "RPBE": -0.61}, "agreement_of_the_functionals": {"spread_of_the_barrier": "0.13 eV, where HSE06's barrier is 0.05 eV", "all_give_the_reaction_energy_one_sign": true}, "paths": {"HSE06": {"distance_along_it_angstrom": [0.0, 0.35, 0.51, 0.94, 1.25, 1.73, 2.16], "uncorrected_energy_eV": [0.0, 0.0, -0.01, 0.02, 0.05, -0.01, -0.04], "lengths_angstrom": {"In99–Cl264": [3.49, 3.51, 3.51, 3.19, 2.95, 2.68, 2.59], "Ga102–H263": [1.59, 1.59, 1.6, 1.62, 1.68, 1.86, 1.94], "Al143–O184": [2.42, 2.18, 2.09, 2.06, 2.06, 2.04, 2.01], "H263–H265": [1.25, 1.24, 1.23, 1.1, 0.94, 0.8, 0.78], "Cl264–H265": [1.36, 1.36, 1.37, 1.43, 1.59, 1.94, 2.09]}}, "r²SCAN": {"distance_along_it_angstrom": [0.0, 0.45, 0.8, 1.05, 1.34, 1.64, 1.94], "uncorrected_energy_eV": [0.0, 0.0, 0.01, 0.02, 0.0, -0.03, -0.04], "lengths_angstrom": {"In99–Cl264": [3.45, 3.44, 3.19, 3.01, 2.83, 2.7, 2.64], "Ga102–H263": [1.61, 1.61, 1.64, 1.69, 1.78, 1.87, 1.93], "Al143–O184": [2.42, 2.12, 2.14, 2.09, 2.1, 2.08, 2.04], "H263–H265": [1.15, 1.14, 1.03, 0.93, 0.84, 0.8, 0.78], "Cl264–H265": [1.41, 1.41, 1.49, 1.61, 1.82, 2.0, 2.1]}}}, "hydrogen's_vibrations_in_r²SCAN": {"moving_atoms_with_all_others_held": ["H263", "H265"], "harmonic_modes_per_cm": {"start": [488, 717, 829, 1003, 1301, 1883], "top": [424, 488, 880, 943, 1539, 1978], "end": [366, 396, 640, 799, 950, 3678]}, "note": "The top's unstable mode needs atoms that are held here, so it isn't among these, and the top's zero-point term keeps a mode too many.", "zero_point_energy_to_add_eV": {"barrier": {"H": 0.002, "D": 0.001}, "reverse_barrier": {"H": -0.036, "D": -0.025}, "reaction_energy": {"H": 0.038, "D": 0.027}}}, "electrons_in_HSE06": {"gap of In₀.₅Ga₀.₅As, eV": 0.52, "start": {"iao_charges": {"H263": -0.15, "Cl264": -0.17, "H265": 0.21, "Ga102": 0.46}}, "top": {"iao_charges": {"H263": -0.1, "Cl264": -0.3, "H265": 0.18, "Ga102": 0.52}}, "end": {"iao_charges": {"H263": 0.03, "Cl264": -0.4, "H265": 0.1, "Ga102": 0.57}}}, "ends_in_HSE06": {"start": [{"atom": "H263", "bonds_angstrom": {"Ga102": 1.593}}, {"atom": "Cl264", "bonds_angstrom": {"H265": 1.359}}, {"atom": "H265", "bonds_angstrom": {"Cl264": 1.359}}, {"atom": "Ga102", "bonds_angstrom": {"H263": 1.593, "O108": 1.89, "As94": 2.434, "As93": 2.574}, "bond_angles_degrees": [103.7, 104.9, 106.0, 108.9, 111.0, 121.0]}], "end": [{"atom": "H263", "bonds_angstrom": {"H265": 0.783, "Ga102": 1.943}, "bond_angles_degrees": [87.6]}, {"atom": "Cl264", "bonds_angstrom": {"In99": 2.59}}, {"atom": "H265", "bonds_angstrom": {"H263": 0.783}}, {"atom": "Ga102", "bonds_angstrom": {"O108": 1.853, "H263": 1.943, "As94": 2.418, "As93": 2.523}, "bond_angles_degrees": [87.4, 88.9, 113.9, 115.2, 115.3, 125.4]}]}, "near_atoms_in_HSE06_angstrom": {"start": {"H265": [-0.17, 0.37, 0.2], "H263": [0.16, -0.8, -0.11], "Cl264": [-0.38, 1.67, 0.54], "Ga102": [-0.71, -1.58, -1.18], "O182": [-0.93, -1.15, 2.42], "Al147": [0.79, -0.95, 2.9], "O231": [1.95, -1.74, 1.78], "O111": [3.01, 0.39, 0.72], "As93": [-1.88, 0.26, -2.55], "O108": [-1.71, -2.8, -0.14], "In99": [2.85, 1.92, -0.77], "Al241": [-1.5, -2.77, 1.69], "O155": [1.47, 0.68, 3.19], "Al145": [3.47, -1.27, 1.02], "O115": [-3.53, 1.61, 0.73], "Al202": [2.82, 1.29, 2.21], "As94": [0.87, -2.74, -2.62], "In103": [-3.07, 2.16, -1.24], "O184": [2.43, 2.79, 1.47], "As96": [0.88, 3.2, -2.4], "O256": [0.06, -3.76, 2.05], "O106": [-2.21, 3.95, -0.71], "O136": [0.42, 3.16, 3.42], "Al170": [-3.32, 2.47, 2.3], "O109": [2.12, -4.22, 0.88], "O173": [-2.32, 3.97, 2.12], "In101": [-3.48, -3.89, -0.78], "Al143": [3.67, 4.68, 0.57]}, "top, those over 0.1 Å from the start": {"H265": [0.0, 0.0, 0.0], "H263": [0.18, -0.92, -0.11], "Cl264": [-0.04, 1.56, 0.3], "Ga102": [-0.79, -1.64, -1.28], "In99": [2.65, 1.87, -0.88], "O115": [-3.43, 1.56, 0.75], "O184": [2.52, 2.91, 1.53], "As96": [0.86, 3.25, -2.49], "Al143": [3.55, 4.46, 0.66]}, "end, those over 0.1 Å from the start": {"H265": [0.19, -0.54, -0.06], "H263": [0.46, -1.28, -0.04], "Cl264": [0.15, 1.54, 0.14], "Ga102": [-0.86, -1.71, -1.4], "O111": [3.12, 0.45, 0.74], "In99": [2.53, 1.85, -0.83], "O115": [-3.39, 1.54, 0.76], "O184": [2.54, 2.91, 1.58], "As96": [0.85, 3.31, -2.54], "Al143": [3.54, 4.41, 0.68]}}, "run_times": ["r²SCAN relaxation in our DFT code (262 atoms): 176 s on 16 vCPUs (AMD EPYC).", "r²SCAN single point with a search for lower states in our DFT code, 5 runs (262 to 264 atoms): 111 to 426 s each on 32 vCPUs (AMD EPYC, Intel Xeon).", "sketches of the reaction's routes from a model of springs: 3 s on 2 vCPUs (AMD EPYC).", "searches for saddles and their ends with a learned potential, and not DFT (264 atoms): 133 s on one shared H100.", "r²SCAN single point in our DFT code, 4 runs (264 atoms): 61 to 136 s each on 16 vCPUs (AMD EPYC, AMD EPYC 9755, Intel Xeon 6975P-C).", "r²SCAN relaxation of a reaction's end in our DFT code, 5 runs (262 to 264 atoms): 159 to 397 s each on 16 vCPUs (AMD EPYC, Intel Xeon).", "r²SCAN elastic band in our DFT code (264 atoms): 1,186 s on 32 vCPUs (AMD EPYC 9755).", "HSE06 relaxation in our DFT code (262 atoms): 330 s on 32 vCPUs (AMD EPYC).", "HSE06 single point with a search for lower states in our DFT code (262 atoms): 55 s on one H200.", "HSE06 relaxation of a reaction's end in our DFT code, 2 runs (264 atoms): 466 to 480 s each on 32 vCPUs (Intel Xeon).", "HSE06 elastic band in our DFT code (264 atoms): 130 s on one H100.", "HSE06 single point with a search for lower states in our DFT code, 4 runs (262 to 264 atoms): 55 to 57 s each on one H100.", "HSE06 relaxation of a reaction's end in our DFT code (262 atoms): 19 s on one H100.", "HISS single point with a search for lower states in our DFT code, 5 runs (262 to 264 atoms): 70 to 74 s each on one H100.", "RPBE single point with a search for lower states in our DFT code, 5 runs (262 to 264 atoms): 92 to 180 s each on 32 vCPUs (AMD EPYC, Intel Xeon).", "r²SCAN+rVV10 single point with a search for lower states in our DFT code, 5 runs (262 to 264 atoms): 99 to 229 s each on 32 vCPUs (AMD EPYC, Intel Xeon).", "r²SCAN displacements of hydrogen in our DFT code, 3 runs (264 atoms): 834 to 1,354 s each on 16 vCPUs (AMD EPYC 9755, Intel Xeon 6975P-C, Intel Xeon Platinum 8488C)."]}